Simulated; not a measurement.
{"formula": "TaCl3", "space_group": "C2/m", "property": "relaxed structure and ground state", "method": {"name": "rev-vdW-DF2", "program": "VASP 6.6.1", "in_general": "The crystal is relaxed with density functional theory in VASP, a plane-wave PAW code, using rev-vdW-DF2, a nonlocal van der Waals functional, with spin. DFT starts from a learned potential's guess (PET-MAD or PET-OMat) where that lies near the starting structure, and from the starting structure too where the guess goes far. A few collinear magnetic orders are tried wherever a moment survives, and the relaxation keeps the starting symmetry unless such an order lowers it. All this is at 0 K, for perfectly ordered crystals, without zero-point energy, spin–orbit coupling or a Hubbard U. VASP gives the energies, forces and stresses, and our own optimiser moves the atoms and the cell, with the stress corrected for the finite cutoff.", "caveats": ["We have no measured structure of TaCl₃. This layered one is hypothetical, and may not be the solid that was measured."]}, "values": {"volume_Å3_per_atom": 23.03, "density_g_per_cm3": 5.18, "formation_energy_eV_per_atom": -1.351, "band_gap_eV": 0.22, "least_direct_gap_eV": 0.31, "magnetic_order": "none"}, "structure": {"cell": {"a": 6.145, "b": 9.815, "c": 6.366, "beta": 106.35}, "sites": [["Ta", "4g", 0, 0.1343, 0], ["Cl", "4i", 0.2585, 0, 0.2784], ["Cl", "8j", 0.237, 0.3321, 0.2225]], "relaxed_in": "rev-vdW-DF2", "starting_structure": "a calculated one from the Alexandria database", "before_relaxation": {"space_group": "C2/m", "cell": {"a": 6.27, "b": 9.908, "c": 7.111, "beta": 105.27}, "sites": [["Ta", "4g", 0, 0.1333, 0], ["Cl", "4i", 0.2424, 0, 0.2536], ["Cl", "8j", 0.2338, 0.3306, 0.1957]]}}, "notes_on_the_results": {"notes": ["Relaxed TaCl₃: space group C2/m, 8 atoms in the primitive cell, 23.03 Å³ per atom, 5.18 g/cm³", "Neighbours: Ta has 6 Cl (2 at 2.41, 2 at 2.45 and 2 at 2.59 Å) and 1 Ta at 2.64 Å [TaCl₆ octahedron, angles 82 to 114°]. Cl1 has 2 Ta at 2.41 Å (66° apart). Cl2 has 2 Ta at 2.45 and 2.59 Å (98° apart).", "The strongest bonds, judged by their lengths, form layers, and the shortest contact between those is Cl–Cl at 3.47 Å.", "DFT ends in this structure both from the starting structure and from a learned potential's guess.", "Formation energy: −1.351 eV per atom, from bcc Ta (space group Im-3m) and Cl₂ molecules.", "Magnetism: no moments. No lower state came from starting with parallel or opposed spins.", "Band gap (rev-vdW-DF2): 0.22 eV, indirect, from the zone-boundary point k = (0, 1, 0) to a point near k = (0.76, 0, −0.37). The least direct gap is 0.31 eV, at the zone-boundary point k = (0, 1, 0). Here k is in the reciprocal axes of the conventional cell."]}, "run_times": {"this_calculation": ["The learned potential PET-MAD, first guess at the structure, which DFT may not use (8 atoms): 10 s on 4 vCPUs (AMD EPYC).", "VASP, rev-vdW-DF2 single point, 6 runs (8 atoms): from 22 s (48 k-points, light settings) to 73 s (128 k-points) on 16 vCPUs, summing to 5.0 min.", "The learned potential PET-OMat, finite-difference Hessian to precondition DFT's relaxation, 4 runs (8 atoms): 9 to 11 s each on 4 vCPUs (AMD EPYC), summing to 39 s.", "VASP, rev-vdW-DF2 relaxation, 4 runs (8 atoms): from 77 s (24 k-points, 3 steps) to 4.9 min (24 k-points, 8 steps) on 16 vCPUs, summing to 11 min.", "VASP, rev-vdW-DF2 single point with band energies (8 atoms, 5×5×5 k-mesh, bands at 231 k-points): 2.3 min on 16 vCPUs (Intel Xeon).", "Together these used 4.9 vCPU-hours."]}}